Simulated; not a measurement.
{"property": "migration barrier of a dopant or an impurity", "host": "Au", "host_structure": "fcc", "guest": "Co", "defect": "Co on a site of Au, paired with a vacancy of Au", "definition": "The highest point of the lowest path that was found on which the guest can travel without end in at least one direction, counted from the defect's lowest form (a form is a relaxed local minimum). As for diffusion in equilibrium, the path needn't pass through that form, though a guest that starts there has to get out of it first. Only paths on which the vacancy stays within 4.2 Å of the guest's site count, so the path has any way that the vacancy needs round the guest as well as their exchange. It leaves out the energy to form the vacancy.", "method": "Plane-wave PAW DFT in our DFT code, on the host's r²SCAN lattice, with the supercell fixed and all atoms free. Forms were relaxed from many starts and joined by climbing-image elastic bands, in r²SCAN at 420 eV, in 108 sites with 2×2×2 k-points. In all it took 8 relaxations and 7 bands in r²SCAN. r²SCAN's barrier is from single points on the deciding structures, at 520 eV with 4×4×4 k-points. The moments were free, from one start in which none was reversed. There is no zero-point, thermal, spin–orbit or added dispersion term.", "known_errors": "r²SCAN missed 10 measured activation energies of solutes in Cu and Al by 0.23 eV on average (at worst 0.56 too low). No other host was checked. The search can miss a lower form or path. A second one, with other random starts and twice the effort, moved 3 of 97 barriers by over 0.1 eV. VASP, on the same structures, came within 0.02 eV of 18 r²SCAN barriers of closed-shell defects in hosts with a gap, on average, and 0.11 at worst.", "migration_barrier_eV": {"r2SCAN": 0.6}, "r2SCAN_barrier_is_for_travel": "in all three dimensions", "highest_hop_in_which_the_guest_moves": {"top_over_the_lowest_form_eV": {"r2SCAN": 0.6}, "top_over_its_own_lower_end_in_r2SCAN_as_relaxed_eV": 0.49}, "diffusion_by_thermal_vacancies": {"about": "The activation energy is the formation energy, less the binding (positive if they attract), plus the migration barrier, all in r²SCAN.", "r2SCAN_vacancy_formation_eV": 0.46, "r2SCAN_binding_of_the_lowest_pair_eV": 0.01, "r2SCAN_activation_energy_eV": 1.04}, "directions": {"about": "These are r²SCAN's as relaxed, and those by extent count from form A. Directions and planes are in the conventional cell, and stand for their equivalents, which together may span more dimensions than one path does. All but the lowest had a lighter search, and so are upper bounds.", "r2SCAN_barriers_by_extent_of_travel_eV": {"in all three dimensions": 0.58}}, "path": {"about": "Structures and energies here are r²SCAN's as relaxed, before the final single points, and energies count from form A. A letter stands for all of a form's copies by symmetry, and a hop may be taken either way. Up to five of the lowest forms are listed, with those on the path. Other atoms than those named may lie well off their sites.", "forms": {"A": {"r2SCAN_energy_eV": 0.0, "is": "Co on a site of Au, with a site of Au empty 4.1 Å from its own. Nearest to the guest are 12 Au at 2.84 to 2.88 Å."}, "B": {"r2SCAN_energy_eV": 0.09, "is": "Co on a site of Au, with a site of Au empty 2.9 Å from its own. Nearest to the guest are 11 Au at 2.79 to 2.88 Å."}}, "hops": [{"hop": 1, "between": ["B", "A"], "largest_moves": "Au by 2.8 Å", "r2SCAN_energies_along_it_eV": [0.09, 0.18, 0.39, 0.53, 0.46, 0.34, 0.1, 0.0]}, {"hop": 2, "between": ["B", "B"], "largest_moves": "Co by 2.9 Å", "r2SCAN_energies_along_it_eV": [0.09, 0.2, 0.51, 0.58, 0.56, 0.38, 0.2, 0.09], "is_the_highest": true, "its_moments_or_occupations_change_on_the_way": true}], "a_sequence_of_hops_that_repeats": [1, 2, 1], "at_the_highest_saddle": "Nearest to the guest are 4 Au at 2.58 Å and 4 Au at 3.07 Å."}, "r2SCAN_as_relaxed_by_sites_in_the_supercell_eV": {"108": 0.58}, "structures": {"about": "The cells are the host's r²SCAN ones. The atoms are those within 4.5 Å of the guest, in Å from it, as r²SCAN relaxed them. The saddle needn't lie beside the lowest form.", "space_group": "Fm-3m (225)", "conventional_cell_ang": [[4.125, 0.0, 0.0], [0.0, 4.125, 0.0], [0.0, 0.0, 4.125]], "supercell_ang": [[0.0, 0.0, 12.374], [12.374, 0.0, 0.0], [0.0, 12.374, 0.0]], "lowest_form": ["Co 0.00 0.00 0.00", "Au 0.01 -2.01 2.01", "Au 0.01 -2.01 -2.01", "Au 0.01 2.01 2.01", "Au 0.01 2.01 -2.01", "Au -2.04 -1.99 0.00", "Au -2.04 0.00 1.99", "Au -2.04 1.99 0.00", "Au -2.04 0.00 -1.99", "Au 2.05 -2.02 0.00", "Au 2.05 0.00 2.02", "Au 2.05 2.02 0.00", "Au 2.05 0.00 -2.02", "Au 0.03 -4.14 0.00", "Au 0.03 0.00 4.14", "Au 0.03 4.14 0.00", "Au 0.03 0.00 -4.14", "Au 4.17 0.00 0.00"], "highest_saddle": ["Co 0.00 0.00 0.00", "Au 1.02 -1.02 -2.14", "Au 1.02 -1.02 2.14", "Au -1.02 1.02 -2.14", "Au -1.02 1.02 2.14", "Au -2.93 0.90 0.00", "Au -0.91 2.93 0.00", "Au 2.93 -0.91 0.00", "Au 0.90 -2.93 0.00", "Au 1.04 3.05 -2.05", "Au 1.04 3.05 2.05", "Au 3.05 1.04 -2.05", "Au 3.05 1.04 2.05", "Au -3.05 -1.04 -2.05", "Au -3.05 -1.04 2.05", "Au -1.04 -3.05 -2.05", "Au -1.04 -3.05 2.05", "Au 3.04 3.04 0.00", "Au -3.04 -3.04 0.00", "Au 1.04 1.04 4.16", "Au 1.04 1.04 -4.16", "Au -1.04 -1.04 4.16", "Au -1.04 -1.04 -4.16"]}, "warnings_in_any_run_including_those_set_aside": {"cutoff_below_recommended": "The cutoff of 420 eV is below the recommended 500 eV.", "changed_orbitals": "An atom's p, d or f electrons moved to other orbitals or atoms between two SCF runs.", "neb_electronic_states": "The barrier may be based on energies from two different electronic states."}, "run_times": ["a stretch of the search, which is many r²SCAN relaxations and elastic bands, in our DFT code, 4 runs (107 atoms): 7,415 to 11,266 s each on 32 vCPUs (AMD EPYC, Intel Xeon).", "r²SCAN single point, at the higher cutoff and on the finer mesh, in our DFT code, 8 runs (107 atoms): 972 to 5,399 s each on 32 vCPUs (AMD EPYC, Intel Xeon).", "r²SCAN relaxation and single point of a cell without the pair, in our DFT code, 2 runs (107 to 108 atoms): 552 to 667 s each on 16 vCPUs (AMD EPYC).", "r²SCAN relaxation and single point of a cell without the pair, in our DFT code, 2 runs (108 atoms): 1,673 to 2,134 s each on 32 vCPUs (AMD EPYC, Intel Xeon)."]}